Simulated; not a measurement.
{"formula": "SnMoF5", "space_group": "C2/c", "property": "electric field gradients and quadrupole couplings", "method": {"name": "r²SCAN+U (U = 2.7 eV on Mo)", "program": "dft", "known_error": "In our tests on 74 crystals, none a known magnet or with a U, 83 quadrupole couplings lay typically 10% from the measured ones, but small ones can be far off, and in four salts with nearly degenerate d orbitals Fe's Mössbauer splittings were mostly 1.6 to 3 times too large."}, "notes": ["The gradients are for atoms at rest. Vzz is the tensor's principal value of largest size. A coupling is the size of eQVzz/h, for the isotope's tabulated quadrupole moment Q (Stone, IAEA, INDC(NDS)-0833, 2021). A site's number counts its element's sites in the structure's order.", "Spin–orbit coupling is left out, which can move the gradients at and beside Sn. In our tests it moved some heavy elements' by next to nothing, and Bi's in Bi₂Se₃ by over half.", "The gradients are those of the magnetic state, whose order, uneven filling of the orbitals or slight distortion can give a site a gradient or an asymmetry that the structure's symmetry forbids. Where it makes a site's atoms differ, the largest is given. An NQR line leaves out the hyperfine field of that order, which would split it.", "The remaining notes are on the crystal's structure and ground state.", "The gap in r²SCAN+U may be too narrow, but a U on Mo or W can also open a gap in a crystal that is really a metal.", "r²SCAN+U can choose the wrong magnetic order, or give one to a crystal that really has none."], "caution": "The crystal's structure or ground state is in some doubt; see the notes after the results.", "values": {"sites": {"Sn": {"Vzz_1e21_V_per_m2": -15.7, "asymmetry": 0.61}, "Mo": {"Vzz_1e21_V_per_m2": -4.42, "asymmetry": 0.21, "Vzz_axis": "towards a neighbouring F", "isotope": "95Mo", "quadrupole_coupling_size_MHz": 2.35, "highest_NQR_line_MHz": 0.699}, "F1": {"Vzz_1e21_V_per_m2": 10.6, "asymmetry": 0.31}, "F2": {"Vzz_1e21_V_per_m2": 11.1, "asymmetry": 0.2}, "F3": {"Vzz_1e21_V_per_m2": 8.24, "asymmetry": 0.69}}}, "structure": {"cell": {"a": 7.388, "b": 7.553, "c": 7.712, "beta": 98.44}, "sites": [["Sn", "4e", 0, 0.5402, 0.25], ["Mo", "4a", 0, 0, 0], ["F", "4e", 0, 0.1028, 0.25], ["F", "8f", 0.0974, 0.2369, 0.6168], ["F", "8f", 0.2702, 0.0703, 0.0103]], "relaxed_in": "r²SCAN+U (U = 2.7 eV on Mo)", "starting_structure": "a calculated one from the Alexandria database"}, "ground_state": {"method": "r²SCAN+U", "program": "dft", "energy_above_hull_meV_per_atom": 23, "magnetic_order": "antiferromagnetic"}, "notes_on_the_results": {"notes": ["By Löwdin's projections, Mo's d orbitals hold 4.05 electrons, and dxy + dx²−y² − (dxz + dyz)/2 − dz² is −0.03, with z along the axis of Vzz. These counts move charge from anions to cations, so they compare only between sites with like neighbours, and to about 0.03 electron. A positive imbalance makes Vzz more positive, but uneven p orbitals, which aren't counted, often outweigh it.", "The remaining notes are on the crystal's structure and ground state.", "The crystal's relaxation moved far from the starting structure."]}, "run_times": {"this_property": ["r²SCAN+U single point with electric field gradients (14 atoms, 192 k-points, spin-polarised): 30 s on 16 vCPUs (AMD EPYC).", "r²SCAN+U single point (14 atoms, 192 k-points, spin-polarised): 81 s on 16 vCPUs (AMD EPYC).", "Together these used 30 vCPU-minutes."]}}